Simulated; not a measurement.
{"formula": "Ag3AsSe4", "space_group": "Pmn2_1", "property": "point defect", "of": {"defect": "interstitial Se"}, "method": {"name": "r²SCAN+rVV10 supercell at one k-point, searched from several starting structures in PBEsol, corrected for its size, and set against HSE06's band edges", "program": "VASP 6.6.1, with our DFT code for the band edges and the permittivity, and pydefect 0.10.1 for the correction"}, "notes": ["Charges from 0 to −2 were calculated, in a supercell of 48 atoms whose images lie 10.0 Å apart. There, at one mean-value k-point, away from Γ, VASP relaxed eight defect structures with PBEsol, and then, with r²SCAN+rVV10, the best at each charge that the defect held. A relaxation stops, often at its first step in the second functional, once it is predicted to gain under 4 meV more in the first or 8 meV in the second, and that gain is counted. One that runs out of steps may have up to 50 meV left. The size correction (after Kumagai and Oba) uses a static permittivity of 11.7 to 12.9 by axis, from our DFT code's perturbation theory with r²SCAN. That functional gives this crystal a direct gap of only 0.43 eV, so the permittivity is a rough one, from a coarse k-mesh that avoids the points of high symmetry.", "Only its likeliest places were calculated, so a lower one may have been missed. Only the nearest neighbours are listed, so longer bonds may be left out.", "The remaining notes are on the crystal's structure and ground state.", "r²SCAN+rVV10 puts Cu's and Ag's filled d levels too high, so such a compound's gap is typically 0.6 to 1.1 eV too narrow, and can close."], "caution": "Some of these results are doubtful; see the notes after them.", "structure": {"cell": {"a": 7.97, "b": 7.409, "c": 6.664}, "sites": [["Ag", "2a", 0, 0.1627, 0], ["Ag", "4b", 0.2001, 0.2792, 0.3701], ["As", "2a", 0, 0.7996, 0.3993], ["Se", "2a", 0, 0.0755, 0.5756], ["Se", "2a", 0, 0.8132, 0.0466], ["Se", "4b", 0.2354, 0.6292, 0.4978]], "relaxed_in": "r²SCAN+rVV10", "starting_structure": "a guess, made by putting other elements into another crystal's structure, and relaxing or resizing it with learned potentials"}, "values": {"stable_charges": null, "transition_levels": null, "formation_energy_with_fermi_level_at_valence_band_top_eV": null, "formation_energy_with_fermi_level_in_mid_gap_eV": null}, "ground_state": {"method": "r²SCAN+rVV10", "program": "our DFT code", "energy_above_hull_meV_per_atom": 39, "magnetic_order": "none"}, "notes_on_the_results": {"notes": ["The band edges are HSE06's, by our DFT code, 0.9 eV apart. Aligned by the mean electrostatic potential, HSE06's valence-band top lies 0.37 eV below r²SCAN+rVV10's, and its conduction-band bottom 0.25 eV above r²SCAN+rVV10's, whose gap is 0.31 eV with the supercell's settings. Unless it is said below, a deep level stays put while those edges move, so its depth changes by that edge's shift.", "The defect's levels aren't settled, since at a charge of −1 and −2 the whole cell rearranged. Started from the same rearrangement, the perfect supercell gains nothing that matters in PBEsol, so the rearrangement is the defect's own, and reaches too far for this cell.", "The study goes on without counting those runs of the defect, so none of the numbers below is settled. That leaves no calculated state at a charge of −1 and −2, though one there may be stable. It may lie far lower, so any formation energy below may be far too high, and any charge beyond those that were calculated is a guess. The states that are counted give no level in the gap.", "At a charge of 0, it has 2 Se at 2.32 to 2.58 Å and 1 Ag at 2.79 Å, and one Ag atom has moved 1.3 Å off its site.", "Formation energy, not settled: 0.88 eV with the Fermi level in mid-gap (0.88 eV at the valence-band top and 0.88 eV at the conduction-band bottom), under the conditions of growth that favour the defect most, with a chemical potential, counted from the element at 0 K, of −0.05 eV for Se, in equilibrium with solid AgSe₂ (structure by analogy), solid Ag₃AsSe₃ and solid AgAsSe₂ (structure by analogy). These energies put the crystal 39 meV per atom above its competing phases of other formulas, so it is taken as level with them, which narrows the chemical potentials' range or fixes them.", "At a charge of 0, −1 and −2 at least one starting structure didn't settle, or rearranged the whole cell, and is left out. No run was made at a positive charge, since the search stops where PBEsol shows no level of the defect's own for more holes, so such a state isn't ruled out.", "These further numbers aren't settled. States at a charge of −1 and −2 aren't counted, since the whole cell rearranged. If they are counted, then by r²SCAN+rVV10's own states, at 0, −1 and −2, the uncounted state at a charge of −1 misses being stable by 0.01 eV, and the uncounted state at a charge of −2 misses being stable by 0.17 eV.", "The remaining notes are on the crystal's structure and ground state.", "An estimate puts this formula's other structure higher. It rests on a stored DFT result in our DFT code's r²SCAN, shifted by a fit to the scale of our DFT code's r²SCAN+rVV10. Only the shift depends on a structure that a learned potential relaxed."], "on_the_method": {"known_error": "This sort of defect wasn't checked systematically, but donors' levels deeper than 0.1 eV were 0.4 eV from measured ones on average, and anion vacancies' 0.6 eV; formation energies were 0.5 eV off for Schottky and Frenkel pairs, nearly all in halides, and a like calculation of neutral oxygen vacancies was 0.8 eV off."}}, "run_times": {"this_property": ["Our DFT code, r²SCAN single point, 2 runs (16 atoms): 28 s (36 k-points) and 65 s (120 k-points) on 4 vCPUs (AMD EPYC).", "Our DFT code, r²SCAN single point with band energies (16 atoms, 72 k-points, bands at 94 k-points): 37 s on 16 vCPUs (AMD EPYC).", "Our DFT code, r²SCAN single point with band energies (16 atoms, 72 k-points, bands at 11 k-points): 51 s on 4 vCPUs (AMD EPYC).", "Our DFT code, HSE06 single point with band energies (16 atoms, 54 k-points, bands at 2 k-points): 5.8 min on 16 vCPUs (AMD EPYC).", "Our DFT code, HSE06 single point (16 atoms, 54 k-points): 5.5 min on 16 vCPUs (AMD EPYC).", "Our DFT code, r²SCAN single point with band energies (16 atoms, 54 k-points, bands at 4 k-points): 28 s on 4 vCPUs (AMD EPYC).", "Our DFT code, r²SCAN DFPT permittivity and Born charges with their ground state (16 atoms, 36 k-points): 11 min on 16 vCPUs (AMD EPYC).", "Our DFT code, r²SCAN DFPT Γ-point phonons with their ground state (16 atoms, 36 k-points): 92 min on 16 vCPUs (AMD EPYC).", "pydefect, finite-size charge corrections, 5 runs: 2 to 3 s each on 4 vCPUs (AMD EPYC), summing to 11 s.", "Its runs, timed or not, include those on the perfect crystal, and any on an element, but not those behind its hull of competing phases."]}}